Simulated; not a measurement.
{"formula": "Ba2HfS4", "space_group": "Pnma", "property": "relaxed structure and formation energy", "method": {"name": "r²SCAN+rVV10", "program": "dft"}, "notes": ["A learned potential took the relaxation's first steps, and DFT finished it. No distortion of lower symmetry was looked for, except any that an order of spins or orbitals brings, so the crystal may be unstable against one.", "The values with spin–orbit coupling rest on a further run, with no atom moved. All the others leave it out.", "The hull is built from a list of measured and predicted phases of these elements, in the same method. Most of those were relaxed by a learned potential and then loosely by DFT, which in a few left the potential's cell as it was.", "In our tests the cohesive energies of 22 transition metals missed by 0.4 eV per atom on average, and a compound carries its elements' errors in proportion.", "A label such as Ba1 counts that element's sites, in the structure's order.", "The formation energy is relative to bcc Ba, hcp Hf and orthorhombic S₈.", "The gap in r²SCAN+rVV10 is typically 20 to 30% too narrow, by our tests."], "structure": {"cell": {"a": 9.15, "b": 7.03, "c": 12.709}, "sites": [["Ba", "4c", 0.0218, 0.25, 0.1795], ["Ba", "4c", 0.375, 0.25, 0.931], ["Hf", "4c", 0.2807, 0.25, 0.5729], ["S", "4c", 0.0386, 0.25, 0.9162], ["S", "4c", 0.1886, 0.25, 0.3993], ["S", "8d", 0.1691, 0.5136, 0.652]], "relaxed_in": "r²SCAN+rVV10", "before_relaxation": {"source": "a guess, made by putting other elements into another crystal's structure, and relaxing or resizing it with learned potentials", "space_group": "Pnma", "cell": {"a": 9.137, "b": 7.097, "c": 12.845}, "sites": [["Ba", "4c", 0.0206, 0.25, 0.1807], ["Ba", "4c", 0.3766, 0.25, 0.936], ["Hf", "4c", 0.2835, 0.25, 0.5728], ["S", "4c", 0.0425, 0.25, 0.9213], ["S", "4c", 0.188, 0.25, 0.4012], ["S", "8d", 0.1699, 0.5115, 0.6515]]}}, "values": {"formation_energy_eV_per_atom": -2.159, "energy_above_hull_meV_per_atom": 102, "cohesive_energy_eV_per_atom": 5.51, "band_gap_eV": 2.82, "gap_is_direct": true, "least_direct_gap_eV": 2.82, "density_g_per_cm3": 4.72, "volume_Å3_per_atom": 29.2, "magnetic_order": "none", "formation_energy_with_spin_orbit_eV_per_atom": -2.159, "band_gap_with_spin_orbit_eV": 2.82, "least_direct_gap_with_spin_orbit_eV": 2.82, "dimensions_of_bonding": 3, "is_polar": false, "nearest_neighbours_Å": {"Hf–S": 2.34, "Ba–S": 3.08}, "neighbours": {"Ba1": "9 S (7 at 3.18 to 3.35 and 2 at 3.76 Å)", "Ba2": "8 S at 3.08 to 3.59 Å", "Hf": "4 S (2 at 2.34 and 2 at 2.36 Å) [HfS₄ tetrahedron, angles 104 to 114°]", "S1": "1 Hf at 2.36 Å and 4 Ba (1 at 3.08, 1 at 3.35 and 2 at 3.76 Å)", "S2": "1 Hf at 2.36 Å and 5 Ba (1 at 3.18, 1 at 3.21 and 3 at 3.59 Å)", "S3": "1 Hf at 2.34 Å and 4 Ba at 3.22 to 3.43 Å"}, "shortest_distances_of_other_pairs_Å": {"Ba–Hf": 3.71}, "lowest_mixture_of_other_formulas": [{"formula": "Ba4HfS6", "space_group": "R-3c", "share_of_atoms": 0.524, "formation_energy_eV_per_atom": -2.35, "structure_is_by_analogy": true}, {"formula": "BaHfS3", "space_group": "Pnma", "share_of_atoms": 0.476, "formation_energy_eV_per_atom": -2.164, "structure_is_from": "the Materials Project"}], "energy_above_that_mixture_meV_per_atom": 102}, "notes_on_the_results": {"notes": ["Through its 9 S, Ba1 shares faces with 4 Ba, edges with 6 Ba and 3 Hf, and corners with 5 Ba and 3 Hf. Through its 8 S, Ba2 shares faces with 4 Ba and 1 Hf, edges with 4 Ba and 2 Hf, and corners with 5 Ba and 1 Hf. Through its 4 S, Hf shares a face with 1 Ba, edges with 5 Ba, and corners with 4 Ba.", "Another structure of this formula, one from the Materials Project in space group I4/mmm, lies 100 meV per atom below the crystal. That structure has a formation energy of −2.260 eV per atom and 27.2 Å³ per atom, and is listed with 7 atoms in its primitive cell. On its own mesh of k-points, that structure's gap is 1.2 eV in r²SCAN+rVV10. The Materials Project or the COD lists a sample in that space group.", "The relaxed crystal is itself among the listed phases, one built by analogy with a form of Ba₂TiS₄.", "No moments survive from a start with parallel spins.", "The band gap is direct, at Γ."], "on_the_method": {"known_error": "On compounds with a large volume per atom in our tests, it missed measured formation enthalpies by 0.06 eV per atom and volumes by 1.7% on average. Its competing phases and elements may have used any of our builds. Put on one zero, their energies agreed within 0.13 meV per atom in nine of ten, but about one magnetic run in fifty ended in another state."}}, "run_times": {"relaxation_and_ground_state": ["The learned potential PET-MAD, first guess at the structure, which DFT may not use (28 atoms): 20 s on 4 vCPUs (Intel Xeon).", "r²SCAN+rVV10 single point, 2 runs (28 atoms): 19 s (48 k-points) and 23 s (12 k-points, spin-polarised) on 16 vCPUs (Intel Xeon).", "r²SCAN+rVV10 single point (28 atoms, 12 k-points): 36 s on 4 vCPUs (Intel Xeon).", "r²SCAN+rVV10 relaxation (28 atoms, 12 k-points, 5 steps): 21 s on 16 vCPUs (Intel Xeon).", "r²SCAN+rVV10 single point with band energies, 2 runs (28 atoms, 12 k-points): 13 s (bands at 14 k-points) and 36 s (bands at 44 k-points) on 16 vCPUs (Intel Xeon).", "r²SCAN+rVV10+SOC single point with band energies (28 atoms, 12 k-points, bands at 12 k-points): 46 s on 16 vCPUs (Intel Xeon).", "Together these used 46 vCPU-minutes."]}}